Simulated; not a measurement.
{"formula": "NaLiHSiB3O8", "space_group": "P2_1/c", "property": "relaxed structure and ground state", "method": {"name": "MS2", "program": "VASP 6.6.1", "in_general": "The crystal is relaxed with density functional theory in VASP, a plane-wave PAW code, using MS2, a meta-GGA functional, with spin. DFT starts from a learned potential's guess (PET-MAD or PET-OMat) where that lies near the starting structure, and from the starting structure too where the guess goes far. A few collinear magnetic orders are tried wherever a moment survives, and the relaxation keeps the starting symmetry unless such an order lowers it. All this is at 0 K, for perfectly ordered crystals, without zero-point energy, spin–orbit coupling, a Hubbard U or long-range dispersion forces. VASP gives the energies, forces and stresses, and our own optimiser moves the atoms and the cell, with the stress corrected for the finite cutoff. In our tests, runs on one structure settled in states up to 0.17 eV per atom apart, and volumes were up to 8% too small."}, "structure": {"cell": {"a": 6.739, "b": 13.832, "c": 7.663, "beta": 124.19}, "sites": [["Na", "4e", 0.0251, 0.0078, 0.2435], ["Li", "4e", 0.4587, 0.199, 0.1274], ["H", "4e", 0.3101, 0.6134, 0.0562], ["Si", "4e", 0.0425, 0.7477, 0.7083], ["B", "4e", 0.2337, 0.1518, 0.6844], ["B", "4e", 0.3177, 0.6506, 0.5838], ["B", "4e", 0.4642, 0.0064, 0.7156], ["O", "4e", 0.0299, 0.1534, 0.7086], ["O", "4e", 0.1229, 0.658, 0.3602], ["O", "4e", 0.1881, 0.2224, 0.5218], ["O", "4e", 0.2478, 0.0519, 0.6185], ["O", "4e", 0.2751, 0.7164, 0.71], ["O", "4e", 0.3175, 0.5474, 0.6456], ["O", "4e", 0.4544, 0.1739, 0.8829], ["O", "4e", 0.4681, 0.5905, 0.1688]], "relaxed_in": "MS2", "starting_structure": "a measured one from the Crystallography Open Database", "before_relaxation": {"space_group": "P2_1/c", "cell": {"a": 6.762, "b": 13.802, "c": 7.688, "beta": 124.09}, "sites": [["Na", "4e", 0.0267, 0.0094, 0.2456], ["Li", "4e", 0.462, 0.1995, 0.1383], ["H", "4e", 0.301, 0.6007, 0.064], ["Si", "4e", 0.0378, 0.7461, 0.7048], ["B", "4e", 0.2096, 0.1602, 0.6623], ["B", "4e", 0.308, 0.6507, 0.584], ["B", "4e", 0.471, 0.0022, 0.714], ["O", "4e", 0.0267, 0.1517, 0.7127], ["O", "4e", 0.115, 0.6584, 0.3491], ["O", "4e", 0.1843, 0.2241, 0.5105], ["O", "4e", 0.2543, 0.0506, 0.6239], ["O", "4e", 0.2673, 0.7182, 0.7102], ["O", "4e", 0.3154, 0.544, 0.648], ["O", "4e", 0.4511, 0.1725, 0.8802], ["O", "4e", 0.4701, 0.5949, 0.1638]]}}, "values": {"volume_Å3_per_atom": 9.85, "density_g_per_cm3": 2.47, "formation_energy_eV_per_atom": -2.384, "band_gap_eV": 5.74, "least_direct_gap_eV": 5.74, "magnetic_order": "none"}, "measured": ["Measured at 298 K: a = 6.762 Å, b = 13.802 Å, c = 7.688 Å and β = 124.09° (Whitfield et al., Acta Crystallographica B, 2007; COD 2102838). The relaxed volume is 0.6% smaller. In the measured cell, the relaxed fractional coordinates put every atom within 0.21 Å of its measured place."], "notes_on_the_results": {"notes": ["Relaxed NaLiHSiB₃O₈: space group P2_1/c, 60 atoms in the primitive cell, 9.85 Å³ per atom, 2.47 g/cm³", "Neighbours: Na has 6 O at 2.25 to 2.71 Å [2 more O at 3.23 to 3.29 Å]. Li has 4 O at 1.87 to 2.02 Å [LiO₄, with angles of 102 to 121°; 1 more O at 2.64 Å]. H has 1 O at 0.97 Å, and faces 1 O at 2.11 Å (O–H···O 174°). Si has 4 O (2 at 1.62, 1 at 1.63 and 1 at 1.64 Å) [SiO₄ tetrahedron, angles 106 to 114°]. B1 and B2 have 4 O at 1.44 to 1.50 Å. B3 has 3 O (2 at 1.36 and 1 at 1.39 Å). O1 and O2 have 1 B at 1.46 to 1.49 Å, 1 Si at 1.63 to 1.64 Å (B–O–Si 124 to 128°) and 1 Na at 2.25 to 2.32 Å. O3 and O5 have 1 B at 1.47 Å, 1 Si at 1.62 Å (B–O–Si 135°) and 1 Li at 1.87 to 1.90 Å. O4 and O6 have 2 B at 1.36 to 1.50 Å (117 to 120° apart) and 2 Na at 2.46 to 2.71 Å. O7 has 2 B at 1.44 Å (120° apart) and 1 Li at 1.89 Å. O8 has 1 H at 0.97 Å, 1 B at 1.39 Å and 1 Li at 2.02 Å. The shortest Li–Si distance is 2.94 Å, Na–B 3.00 Å, Na–Si 3.46 Å, Na–Na 3.56 Å and Si–Si 3.83 Å.", "DFT ends in this structure both from the starting structure and from a learned potential's guess.", "Formation energy: −2.384 eV per atom, from bcc Na (space group Im-3m), bcc Li (space group Im-3m), H₂ molecules, Si (space group Fd-3m), α-rhombohedral B (space group R-3m) and O₂ molecules.", "Magnetism: no moments survive from a start with parallel spins.", "Band gap (MS2): 5.74 eV, direct, at Γ."]}, "run_times": {"this_calculation": ["The learned potential PET-MAD, first guess at the structure, which DFT may not use (60 atoms): 22 s on 4 vCPUs (AMD EPYC).", "VASP, MS2 single point, 3 runs (60 atoms): from 6.9 min (8 k-points, spin-polarised, light settings) to 11 min (40 k-points) on 16 vCPUs, summing to 27 min.", "The learned potential PET-OMat, finite-difference Hessian to precondition DFT's relaxation, 2 runs (60 atoms): 24 to 26 s each on 4 vCPUs (AMD EPYC).", "VASP, MS2 relaxation, 2 runs (60 atoms): 14 min (8 k-points, 4 steps) and 22 min (6 k-points, 10 steps) on 16 vCPUs (Intel Xeon).", "VASP, MS2 single point with band energies (60 atoms, 18 k-points, bands at 79 k-points): 46 min on 16 vCPUs (Intel Xeon).", "Together these used 29 vCPU-hours."]}}